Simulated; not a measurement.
{"formula": "Sr2Ge2Bi", "space_group": "Cmmm", "property": "orbital make-up of the electronic states", "method": {"name": "r²SCAN+rVV10, with Löwdin's projections of the states", "program": "our DFT code", "known_error": "In our tests on 61 crystals, our DFT code and VASP agreed within 0.05 eV on a centre and 1 point on a share nine times in ten, but another choice of orbitals often changes a share by 10 to 60% of itself, and typically moves a centre by 0.1 eV, or by 0.3 for an early metal's d and 0.7 for a metal's p."}, "notes": ["Our DFT code projects the states on free atoms' orbitals, made orthogonal by Löwdin's method, and our own script averages over energy, so counts and shares are approximate.", "A shell's centre is the mean energy of the middle 80% of its filled states, over all its element's atoms, and its marks are the means around their 10% and 90% points. Its count includes its share of the bonds, so a formally empty shell has one too.", "Energies are from the Fermi level, and states are counted down to −17 eV. A shell may have gaps between its marks, so its centre is a mean and needn't be a level. Weight in a distant band can pull a mark far out, and the centre too.", "Densities of states are of both spins, and are converged to about 5%, except beside narrow peaks and in dips. Those at the Fermi level are averaged over about 0.1 eV, so beside a steep edge they take in its tail.", "The rest of the states lies in shells that aren't named, such as most elements' outer s, or in no orbital, as between the atoms. Most metals' empty p shells aren't projected on, so their neighbours' counts and shares take in part of that weight.", "The empty d shell of Sr is projected on for the shares, and not for the counts.", "The d shell of Sr is wide enough to take in part of the neighbours' states, so its weight at the Fermi level can be too high.", "These states are calculated without spin–orbit coupling, which would split Bi 6p."], "values": {"filled_shells": {"Ge 4s": {"electrons_per_atom": 1.5, "centre_eV": -8.54, "lower_mark_eV": -11.0, "upper_mark_eV": -4.0}, "Ge 4p": {"electrons_per_atom": 3.2, "centre_eV": -2.69, "lower_mark_eV": null, "upper_mark_eV": -0.7}, "Bi 6s": {"electrons_per_atom": 1.8, "centre_eV": -10.76, "lower_mark_eV": -11.4, "upper_mark_eV": -6.6}, "Bi 6p": {"electrons_per_atom": 4.0, "centre_eV": -2.16, "lower_mark_eV": -4.4, "upper_mark_eV": -0.6}}, "states_at_the_fermi_level_per_eV_per_atom": 0.39, "mean_states_per_eV_per_atom_in_ranges_from_the_fermi_level": {"−1.5 to 0 eV": 0.44, "−0.3 to 0 eV": 0.39, "0 to 0.3 eV": 0.36, "0 to 1.5 eV": 0.4}, "shares_at_the_fermi_level_percent": {"Ge 4p": 32, "Sr 4d": 32, "Bi 6p": 26, "Ge 4s": 4, "Bi 6s": 2, "the rest": 4}, "states_at_the_fermi_level_per_eV_per_atom_of_its_element": {"Sr 4d": 0.31, "Ge 4s": 0.04, "Ge 4p": 0.31, "Bi 6s": 0.033, "Bi 6p": 0.51}}, "structure": {"cell": {"a": 4.216, "b": 14.927, "c": 4.53}, "sites": [["Sr", "4i", 0, 0.1287, 0], ["Ge", "4j", 0, 0.2978, 0.5], ["Bi", "2c", 0.5, 0, 0.5]], "relaxed_in": "r²SCAN+rVV10", "starting_structure": "a calculated one, made by putting other elements into a structure from the Materials Project or the Crystallography Open Database and relaxing it with the learned potential PET-OMat"}, "ground_state": {"method": "r²SCAN+rVV10", "program": "our DFT code", "energy_above_hull_meV_per_atom": 43, "magnetic_order": "none"}, "notes_on_the_results": {"notes": ["Part of Ge 4p lies far down, among the s bands, which pull its lower mark down to −7.2 eV, so that isn't given as a value.", "Within 1.5 eV of the Fermi level the density of states, per eV and atom and averaged over about 0.1 eV, is highest (0.54) at the lower end of that range. Within 1.5 eV of the Fermi level it is lowest (0.30) at +0.40 eV."]}, "run_times": {"this_property": ["Our DFT code, r²SCAN+rVV10 single point with density of states, 2 runs (5 atoms, 648 k-points, 3,840-point k-mesh for the density of states): 21 to 25 s each on 16 vCPUs (AMD EPYC).", "Of these, the runs added for the analysis of the shells (methods run: r²SCAN+rVV10) used 5.6 vCPU-minutes.", "Of these, the runs added for the analysis of the Fermi level (methods run: r²SCAN+rVV10) used 6.7 vCPU-minutes.", "A calculation may also rest on runs that weren't added for it."]}}